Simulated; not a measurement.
{"formula": "Ba3(Te2O5)(TeO3)Br2", "space_group": "Pnma", "property": "refractive index and optical absorption", "method": {"name": "r²SCAN by independent particles, moved to HSE06's gap, without excitons, local fields, phonons or spin–orbit coupling", "program": "dft", "known_error": "In our tests on 54 crystals with direct gaps over 1.2 eV, it missed the refractive index measured below the gap by 3% on average, while Abbe numbers were about a quarter too high, and absorption near the edge was often only half the measured."}, "notes": ["If p, d or f levels of Te form a band edge, spin–orbit coupling mixes them, which can brighten a weak or forbidden transition, though not one that parity forbids.", "The remaining notes are on the crystal's structure and ground state.", "The gap in r²SCAN is typically 20 to 30% too narrow, by our tests."], "structure": {"cell": {"a": 12.704, "b": 5.981, "c": 18.244}, "sites": [["Ba", "4c", 0.0405, 0.25, 0.1969], ["Ba", "4c", 0.3559, 0.25, 0.0825], ["Ba", "4c", 0.3721, 0.25, 0.5159], ["Te", "4c", 0.1292, 0.25, 0.8932], ["Te", "4c", 0.2557, 0.25, 0.7024], ["Te", "4c", 0.4589, 0.25, 0.8425], ["Br", "4c", 0.0977, 0.25, 0.5031], ["Br", "4c", 0.2507, 0.25, 0.3165], ["O", "4c", 0.197, 0.25, 0.9835], ["O", "4c", 0.3998, 0.25, 0.7428], ["O", "8d", 0.0339, 0.0172, 0.9118], ["O", "8d", 0.0451, 0.0129, 0.6811], ["O", "8d", 0.2098, 0.5196, 0.139]], "relaxed_in": "r²SCAN", "starting_structure": "a calculated one from the Materials Project"}, "values": {"refractive_index_at_long_wavelengths": 1.91, "electronic_permittivity": 3.65, "refractive_index_at_589_nm": 1.96, "refractive_index_at_589_nm_by_polarisation": {"along a": 1.94, "along b": 2.0, "along c": 1.94}, "birefringence_at_long_wavelengths": 0.053, "birefringence_at_589_nm": 0.058, "abbe_number": 27, "onset_of_direct_absorption_at_1_per_μm_eV": 4.67, "onset_above_band_gap_eV": 0.17, "onset_of_direct_absorption_at_10_per_μm_eV": 4.84, "direct_absorption_at_589_nm_per_μm": 0, "efficiency_of_an_ideal_solar_cell_0.5_μm_thick_by_direct_absorption_percent": 0.0}, "ground_state": {"method": "r²SCAN", "program": "dft", "energy_above_hull_meV_per_atom": 0, "magnetic_order": "none"}, "notes_on_the_results": {"notes": ["Every transition is moved up by 0.77 eV, which makes the least direct gap 4.60 eV, as in HSE06. The band gap in HSE06 is 4.50 eV, and without phonons nothing is absorbed between the two.", "The transition across r²SCAN's least direct gap, at Γ, is weak: its Kane energy 2|p|²/m is 0.07 eV, as a mean over polarisations (0.20 along a, 0.00 along b and 0.00 along c). That is summed over the 2 transitions within about 0.03 eV of the lowest. The first transition at that point whose mean Kane energy is 1 eV or more lies 0.79 eV higher.", "The polarisations' onsets lie close together: their spread, from where one reaches 1 per μm to where all do, is 0.02 eV.", "Up to 12 eV, the mean ε₂, smoothed by 0.1 eV, has peaks of 3.7 at 5.6 eV, 4.3 at 6.5 eV and 4.3 at 9.6 eV.", "Spin–orbit coupling, which is left out, narrows the band gap by 0.06 eV, but hardly changes the least direct one.", "The onsets share the error of HSE06's gap. In our tests on crystals other than halides to which it gave 4 to 6 eV, HSE06 missed 14 measured band gaps by 0.4 eV on average, nearly always too narrow, and 28 edges of absorption by as much, either way."]}, "run_times": {"this_property": ["HSE06 single point with band energies (64 atoms, 4 k-points, bands at 7 k-points): 2.8 min on 32 vCPUs (Intel Xeon).", "r²SCAN single point with independent-particle optics (64 atoms, 16 k-points, 8-point k-mesh for the optics, 599 bands, k·p interpolation between the k-points): 5.1 min on 16 vCPUs (Intel Xeon).", "r²SCAN single point with independent-particle optics (64 atoms, 16 k-points, 1 k-point for the optics, 194 empty bands): 78 s on 16 vCPUs (AMD EPYC).", "Together these used 3.2 vCPU-hours."]}}